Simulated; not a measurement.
{"formula": "La2AuAl", "space_group": "P4/mmm", "property": "Bader charges", "method": {"name": "r²SCAN, with Bader's analysis of the density", "program": "our DFT code", "known_error": "In our tests on over 100 crystals, our DFT code's and VASP's mean charges of an element differed by 0.01 e in the median, and by about 0.3 e at most, in perchlorates, where our DFT code's match a calculation with all the electrons."}, "notes": ["A Bader charge is not an oxidation state: in a salt it's usually smaller, and in an alloy it also counts how the atoms share the space.", "Our own script averages the atoms' charges, and gives any maximum of the density on a bond between two like atoms of a non-metal or metalloid to those atoms.", "Electrons between the atoms, as in an electride, count as an atom's unless the density has a maximum there.", "The values leave out spin–orbit coupling."], "values": {"mean_charges_e": {"La": 1.29, "Au": -1.41, "Al": -1.16}, "mean_basin_volumes_Å3": {"La": 24.2, "Au": 30.6, "Al": 30.4}}, "structure": {"cell": {"a": 3.716, "c": 7.921}, "sites": [["La", "2g", 0, 0, 0.2446], ["Au", "1c", 0.5, 0.5, 0], ["Al", "1d", 0.5, 0.5, 0.5]], "relaxed_in": "r²SCAN", "starting_structure": "a calculated one from the Alexandria database"}, "ground_state": {"method": "r²SCAN", "program": "our DFT code", "energy_above_hull_meV_per_atom": 80, "magnetic_order": "none"}, "run_times": {"this_property": ["Our DFT code, r²SCAN single point with Bader charges (4 atoms, 1,960 k-points): 21 s on 4 vCPUs (AMD EPYC)."]}}